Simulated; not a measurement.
{"formula": "SrInSn2", "space_group": "P4/mmm", "property": "Mössbauer parameters", "of": {"nucleus": "119Sn"}, "method": {"name": "r²SCAN", "program": "dft", "known_error": "In our tests its isomer shifts missed 27 measured ones by 0.12 mm/s on average, and its splittings were typically a quarter off, and too large for tin(II)."}, "notes": ["The parameters are for atoms at rest. Velocities are for the γ ray of 23.87 keV. The splitting has the sign of eQVzz, for the excited level's tabulated quadrupole moment Q of −132 mb (Stone, IAEA, INDC(NDS)-0833, 2021).", "The isomer shift is against CaSnO₃ or SnO₂, from the density at the nucleus by a straight line that is fitted to the measured shifts of 27 sites. How well it ranks similar crystals hasn't been tested.", "Spin–orbit coupling is left out, which can move the gradients at and beside In and Sn. In our tests it moved some heavy elements' by next to nothing, and Bi's in Bi₂Se₃ by over half.", "The remaining notes are on the crystal's structure and ground state.", "r²SCAN puts grey tin, the reference for Sn, about 0.1 eV per atom too far below white tin, the metal (against the real difference in Mehl et al., arXiv:2010.07168). So a metal's formation energy can be about 0.1 eV too high for each Sn atom, as our fit to measured intermetallics also finds, with a wide scatter. That changes its energy above the hull only where elemental Sn is a competing phase."], "caution": "The crystal's structure or ground state is in some doubt; see the notes after the results.", "values": {"sites": {"Sn": {"isomer_shift_mm_per_s": 2.36, "quadrupole_splitting_mm_per_s": 0.46, "Vzz_1e21_V_per_m2": -5.57, "asymmetry": 0, "Vzz_axis": "along c (towards a neighbouring Sn)"}}}, "structure": {"cell": {"a": 4.082, "c": 7.095}, "sites": [["Sr", "1a", 0, 0, 0], ["In", "1b", 0, 0, 0.5], ["Sn", "2h", 0.5, 0.5, 0.2952]], "relaxed_in": "r²SCAN", "starting_structure": "a calculated one from the Alexandria database"}, "ground_state": {"method": "r²SCAN", "program": "dft", "energy_above_hull_meV_per_atom": 135, "magnetic_order": "none"}, "notes_on_the_results": {"notes": ["By Löwdin's projections, Sn's valence shell holds 1.44 s and 2.63 p electrons, of which the p orbital along the axis of Vzz holds 0.90 electrons, and the two across it 0.87 each on average. These counts move charge from anions to cations, so they compare only between sites with like neighbours, and to about 0.03 electron. In our tests an imbalance of under 0.2 electron followed the gradient poorly. In a few test crystals an s electron was worth about +3.6 mm/s of shift, and a p electron −0.4.", "The remaining notes are on the crystal's structure and ground state.", "Another structure of this formula, one from Alexandria in space group P4/mmm too but with its atoms arranged differently, lies 43 meV per atom below the crystal."]}, "run_times": {"this_property": ["r²SCAN single point with electric field gradients (4 atoms, 8,624 k-points): 20 s on 16 vCPUs (Intel Xeon).", "r²SCAN single point with electric field gradients (4 atoms, 3,136 k-points): 33 s on 4 vCPUs (Intel Xeon).", "r²SCAN single point (4 atoms, 1,728 k-points): 29 s on 4 vCPUs (Intel Xeon).", "Together these used 9.5 vCPU-minutes."]}}